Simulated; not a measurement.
{"formula": "PdCuGa6", "space_group": "C2/m", "property": "optical response and colour of a metal", "method": {"name": "r²SCAN", "program": "dft", "known_error": "In our tests on 21 metals, its reflectance near 633 nm missed the measured one by 4 percentage points in the median, but by 19 to 28 in copper, TiN and AuAl₂, and in an earlier test by 38 in VN."}, "notes": ["The spectrum is that of independent particles, without local fields or spin–orbit coupling. The free electrons' damping isn't calculated, but taken as 0.1 eV. The transitions between bands are smeared by 0.1 eV, and their lifetimes, which would smooth peaks and dips, are left out.", "A reflectance is a flat surface's at normal incidence, and the colour is that of its mirror reflection in daylight. They and ε are means over polarisations. The film is free-standing and has that mean ε, and the sunlight is AM1.5G. The sphere is far smaller than the wavelength, and a value for a range is a mean over photon energy. The dip is the lowest clear local minimum from 390 to 750 nm, and its place is only rough.", "The lowest plasmon is taken as the first energy at which ε₁ rises through zero with an ε₂ under 2, or under 5 if that zero is sharp. The strongest peak of energy loss can lie far higher. Over 8 eV ε₁ often grazes zero, so the plasmon can be many eV wide, and another zero could have counted. Its energy hasn't been tested against measurement."], "values": {"unscreened_plasma_energy_of_free_electrons_eV": 6.72, "least_unscreened_plasma_energy_over_polarisations_eV": 5.83, "polarisation_of_plasmon_and_onset": "in the direction in which the crystal conducts best", "lowest_plasmon_eV": 14.28, "interband_onset_eV": null, "reflectance_percent": {"450 nm": 73, "550 nm": 70, "633 nm": 69, "650 nm": 69}, "permittivity_at_633_nm": {"ε1": -13, "ε2": 31}, "dip_in_reflectance": {"wavelength_nm": 670, "reflectance_percent": 69}, "interband_ε2": {"0.5 eV": 70, "0.75 eV": 55, "1 eV": 37, "1.25 eV": 34, "1.5 eV": 34, "2 eV": 30, "3 eV": 12, "5 eV": 6.4}, "plasmonic_quality_−ε1/ε2_at_633_nm": 0.42, "colour_CIELAB": {"L*": 87, "a*": 0, "b*": -2, "C*": 2}, "sunlight_absorbed_by_an_opaque_piece_percent": 27, "daylight_through_a_10_nm_film_percent": 13, "width_of_hyperbolic_range_eV": 0.0, "absorption_of_a_small_sphere_in_water_um2_per_um3": {"400 to 700 nm": 9.6, "700 to 1350 nm": 3.2}, "mean_interband_ε2_from_800_to_2500_nm": 44}, "structure": {"cell": {"a": 4.333, "b": 11.616, "c": 5.353, "beta": 89.69}, "sites": [["Pd", "2a", 0, 0, 0], ["Cu", "2c", 0, 0, 0.5], ["Ga", "4i", 0.4971, 0, 0.7452], ["Ga", "8j", 0.095, 0.1934, 0.252]], "relaxed_in": "r²SCAN", "starting_structure": "a calculated one from the Alexandria database"}, "ground_state": {"method": "r²SCAN", "program": "dft", "energy_above_hull_meV_per_atom": 57, "magnetic_order": "none"}, "notes_on_the_results": {"notes": ["The free electrons' plasma energy is 6.72 eV (7.5 at 10° from c, 6.8 nearly perpendicular to the bc plane and 5.8 along b). The plasmon is given for light polarised in the direction in which the crystal conducts best. With the transitions between bands, the lowest plasmon lies at 14.28 eV, where that polarisation's ε₁ rises through zero and ε₂, with the free electrons' part, is 0.51.", "For light polarised in the direction in which the crystal conducts best, the ε₂ of the transitions between bands is already over 1 at 0.3 eV, the lowest energy that is looked at, so no onset is given. A clear window, in which it stays under 1 just above the plasmon, is looked for only where the plasmon lies under 5 eV.", "At 633 nm, depending on the polarisation, the reflectance runs from 65 to 72%, a contrast of 8 points by the unrounded values.", "The absorption of a small sphere of it in water has no strong, clear peak between 0.5 and 5 eV, but rises to 81 μm² per μm³ by 5 eV. The sphere's plasmon needs ε₁ near −3.5 and a small ε₂.", "From 1.15 eV to 1.46 eV, ε₁ is negative for one polarisation and positive for another. But to count as hyperbolic it has to be larger in size than ε₂ in both, and no such range is 0.05 eV wide. Within that stretch it comes nearest at 1.23 eV, where ε is −40 + 33i at 8° from c and 1.4 + 38i along b."]}, "run_times": {"this_property": ["r²SCAN single point with independent-particle optics (8 atoms, 480 k-points, 240-point k-mesh for the optics, 105 bands, k·p interpolation between the k-points): 1.7 min on 4 vCPUs (AMD EPYC)."]}}